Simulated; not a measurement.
{"property": "charge levels of a point defect", "host": "silicon", "formula": "Si", "space_group": "Fd-3m", "defect": "an interstitial Mn", "symbol": "Mn_i", "method": "The defects' values and the gaps are calculated by DFT, and not measured. The main ones are the hybrid HSE06's, with r²SCAN's beside them where those were obtained. The program is the DFT code, a plane-wave PAW code, at 420 eV, with one mean-value k-point in each supercell. In every functional the cell is held at r²SCAN's lattice, and the host's sites and the distances between them are r²SCAN's. At each charge r²SCAN relaxed many starts in the small cell (sites, bonds made or broken, spins and random moves), and the best of those in the main cell. HSE06 then relaxed the best few at the charges that might be stable, with further starts where a carrier might settle on one atom. In the main cell the lowest states' energies add r²SCAN's change from that k-point to a 2×2×2 mesh. Charged cells have Kumagai and Oba's correction (Phys. Rev. B 89, 195205), by our own code, with the static permittivity. Band edges are the perfect crystal's in the same functional, a hybrid's from a coarse mesh plus r²SCAN's change to a fine one, and they aren't shifted to the measured gap. As a check of the size, r²SCAN's lowest structures were relaxed again in the large cell. There is no spin–orbit coupling, dispersion term or vibrational energy. Each run's spin is collinear and fixed. Open shells with no net spin were tried only on dangling bonds in a covalent crystal, or where some moments had turned over by themselves. Holes on separate anions were mostly tried only with parallel spins, so their net spin is undecided.", "known_error": "Against 60 measured levels of pairs, most of them in Si and none a deep one in an oxide, this method's HSE06 missed by 0.09 eV on average and by at most 0.42, so close levels or spins may be in the wrong order, and 14 of the 60 came out metastable or at or beyond a band's edge. Against 18 measured binding energies HSE06 missed by 0.21 eV on average and by at most 0.74, nearly always binding too strongly. Other functionals' values weren't checked against measurements. Levels in wide-gap oxides and nitrides are probably less sure, since they move with the share of exact exchange. The large cell moved about 95% of r²SCAN's levels and bindings by 0.09 eV or less, though it tends to move a layered host's further. Searching 61 defects again, with three times the random moves, found a lower state in HSE06 for 5 of them, by 0.2 to 0.5 eV, and at 7 of 183 stable charges.", "definitions": "Each charge has the lowest sites, shape and spin that were found for it, so a level may join states on unlike sites. Levels are thermodynamic. Stable charges, structures and unlabelled values are HSE06's. A level at or just beyond an edge is of a localised state, and may lie inside the real gap, above all where HSE06's is too narrow. Another functional's values are for the same charges, from its own valence band, and may lie outside its own gap. They're left out where no such state was obtained in it, or its lowest isn't counted. A state isn't counted if a carrier has over 30% of its weight spread on the far half of the atoms, so shallow, hydrogen-like levels are missing, and such a donor or acceptor shows as charged across the gap. Nor is one in which the host breaks down at an extreme charge, by joining its anions with more holes than the parts bring or by further atoms leaving their sites, though most that have a milder charge's shape do count, as do most pairs with v_O at +2. Such states weren't searched in full. A state's energy is its cell's less the perfect cell's, with its electrons exchanged at the valence band's top and no reservoir for its atoms. Its nearest atoms are in Å from its middle. An atom's moment is the spin in its share of the cell, which can be a neighbour's dangling bond's. A small v is a vacancy.", "notes_with_values_in_HSE06_unless_they_name_another_method": [], "band_gap_eV": {"HSE06": 1.14, "r2SCAN": 0.77}, "stable_charges_in_HSE06": [2, 1, 0], "charge_transition_levels": [{"transition": "(+2/+1)", "above_valence_band_eV": {"HSE06": 0.41, "r2SCAN": 0.03, "r2SCAN_in_the_large_cell": 0.03}, "below_conduction_band_in_HSE06_eV": 0.74}, {"transition": "(+1/0)", "above_valence_band_eV": {"HSE06": 0.96, "r2SCAN": 0.47, "r2SCAN_in_the_large_cell": 0.46}, "below_conduction_band_in_HSE06_eV": 0.18}], "states": [{"method": "HSE06, with r²SCAN's change to the finer mesh in its energy", "charge": 2, "stable_for_fermi_levels_eV": [0.0, 0.41], "net_spin_μB": 5, "structure": "One Mn lies between the sites, with 10 Si at 2.48 to 2.77 Å. Its largest moments, in μB, are 4.19 on Mn.", "energy_eV": {"HSE06": -3897.232}, "of_which_Kumagai_Oba_correction_eV": 0.537, "nearest_atoms": ["Mn 0.00 0.00 0.00", "Si -1.43 1.43 1.43", "Si -1.43 -1.43 -1.43", "Si 1.43 -1.43 1.43", "Si 1.43 1.43 -1.43", "Si 0.00 -2.77 0.00", "Si -2.77 0.00 0.00", "Si 0.00 0.00 2.77", "Si 0.00 0.00 -2.77", "Si 2.77 0.00 0.00", "Si 0.00 2.77 0.00"]}, {"method": "HSE06, with r²SCAN's change to the finer mesh in its energy", "charge": 1, "stable_for_fermi_levels_eV": [0.41, 0.96], "net_spin_μB": 4, "structure": "One Mn lies between the sites, with 10 Si at 2.39 to 2.78 Å. Its largest moments, in μB, are 3.69 on Mn.", "energy_eV": {"HSE06": -3896.825}, "of_which_Kumagai_Oba_correction_eV": 0.165, "nearest_atoms": ["Mn 0.00 0.00 0.00", "Si 1.38 1.38 -1.38", "Si -1.42 -1.42 -1.44", "Si 1.44 -1.42 1.42", "Si -1.42 1.44 1.42", "Si -2.73 -0.01 0.01", "Si -0.01 -0.01 2.73", "Si -0.01 -2.73 0.01", "Si -0.02 2.77 0.02", "Si 2.77 -0.02 0.02", "Si -0.02 -0.02 -2.78"]}, {"method": "HSE06, with r²SCAN's change to the finer mesh in its energy", "charge": 0, "stable_for_fermi_levels_eV": [0.96, 1.14], "net_spin_μB": 3, "structure": "One Mn lies between the sites, with 10 Si at 2.41 to 2.78 Å. Its largest moments, in μB, are 3.43 on Mn.", "energy_eV": {"HSE06": -3895.865}, "of_which_Kumagai_Oba_correction_eV": 0, "nearest_atoms": ["Mn 0.00 0.00 0.00", "Si 1.36 1.41 -1.40", "Si -1.42 1.41 1.37", "Si -1.42 -1.36 -1.42", "Si 1.44 -1.43 1.44", "Si 0.01 -2.70 0.01", "Si 0.01 -0.01 2.71", "Si 2.71 -0.01 0.01", "Si -0.01 0.00 -2.78", "Si -2.78 0.01 -0.01", "Si -0.01 2.78 0.00"], "next_state_found": {"method": "HSE06, with r²SCAN's change to the finer mesh in its energy", "higher_by_eV": {"HSE06": 0.19}, "net_spin_μB": 5, "structure": "One Mn lies between the sites, with 10 Si at 2.40 to 2.78 Å. Its largest moments, in μB, are 3.76 on Mn."}}, {"method": "HSE06, with r²SCAN's change to the finer mesh in its energy", "charge": -1, "stable_for_fermi_levels_eV": null, "net_spin_μB": 2, "structure": "One Mn lies between the sites, with 10 Si at 2.40 to 2.76 Å. Its largest moments, in μB, are 3.44 on Mn.", "energy_eV": {"HSE06": -3894.569}, "of_which_Kumagai_Oba_correction_eV": 0.021}], "search": {"charges_tried": [-3, -2, -1, 0, 1, 2, 3], "r2SCAN_relaxations_in_the_small_cell": 416, "r2SCAN_relaxations_in_the_main_cell": 24, "HSE06_relaxations": 5}, "host_crystal": {"lattice": "relaxed in r²SCAN", "primitive_cell_Å": ["0.0000 2.7221 -2.7221", "-2.7221 -2.7221 0.0000", "0.0000 2.7221 2.7221"], "atoms_Å": ["Si -2.0415 0.6805 -2.0416", "Si -0.6805 2.0416 2.0416"], "static_permittivity_in_r2SCAN_xx_yy_zz": [11.7, 11.7, 11.7], "supercells": {"small": {"atoms": 64, "nearest_image_Å": 10.9}, "main": {"atoms": 216, "nearest_image_Å": 16.3, "matrix": [[-3, -6, -3], [-3, 0, 3], [-3, 0, -3]], "k_point": [0.23, -0.23, -0.25]}, "large": {"atoms": 512, "nearest_image_Å": 21.8}}}, "run_times": ["search of many r²SCAN relaxations, four at a time, in the small cell, 7 runs (65 atoms): 894 to 2,123 s each on 16 vCPUs (AMD EPYC).", "r²SCAN relaxation, in the main cell, 25 runs: 70 to 801 s each on 8 vCPUs (AMD EPYC).", "HSE06 band edges, in the primitive cell (2 atoms): 7 s on 32 vCPUs (AMD EPYC).", "r²SCAN band edges, in the primitive cell, 2 runs (2 atoms): 6 to 14 s each on 32 vCPUs (AMD EPYC).", "HSE06 relaxation, in the main cell, 6 runs: 7 to 25 s each on one H100.", "r²SCAN single point, in the main cell on 2×2×2 k-points, 11 runs: 87 to 336 s each on 16 vCPUs (AMD EPYC).", "r²SCAN single point, in the main cell, 5 runs: 128 to 275 s each on 8 vCPUs (AMD EPYC).", "r²SCAN relaxation, in the large cell: 113 s on 32 vCPUs (AMD EPYC).", "r²SCAN relaxation, in the large cell, 4 runs: 15 to 22 s each on one H100."]}